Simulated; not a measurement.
{"formula": "EuH2", "space_group": "Pnma", "property": "Bader charges", "method": {"name": "r²SCAN, with Bader's analysis of the density", "program": "our DFT code", "known_error": "In our tests on over 100 crystals, our DFT code's and VASP's mean charges of an element differed by 0.01 e in the median, and by about 0.3 e at most, in perchlorates, where our DFT code's match a calculation with all the electrons."}, "notes": ["A Bader charge is not an oxidation state: in a salt it's usually smaller, and in an alloy it also counts how the atoms share the space.", "Our own script averages the atoms' charges, and gives any maximum of the density on a bond between two like atoms of a non-metal or metalloid to those atoms.", "The remaining notes are on the crystal's structure and ground state.", "r²SCAN can make the volume of a compound of divalent Eu 5% too small.", "r²SCAN puts europium's filled 4f states too high, so the real gap may be much wider than r²SCAN's.", "r²SCAN can choose the wrong magnetic order, or give one to a crystal that really has none."], "caution": "The crystal's structure or ground state is in some doubt; see the notes after the results.", "values": {"mean_charges_e": {"Eu": 1.41, "H": -0.71}, "mean_basin_volumes_Å3": {"Eu": 19.8, "H": 10.1}}, "structure": {"cell": {"a": 6.109, "b": 3.709, "c": 7.076}, "sites": [["Eu", "4c", 0.2418, 0.25, 0.115], ["H", "4c", 0.3568, 0.25, 0.4309], ["H", "4c", 0.4687, 0.25, 0.82]], "relaxed_in": "r²SCAN", "starting_structure": "a measured one, of the deuterated compound, from the Crystallography Open Database"}, "ground_state": {"method": "r²SCAN", "program": "our DFT code", "energy_above_hull_meV_per_atom": 0, "magnetic_order": "ferromagnetic"}, "notes_on_the_results": {"notes": ["The remaining notes are on the crystal's structure and ground state.", "Its volume ends 6% smaller than in the measured structure from which it began, which is beyond the usual error.", "Learned potentials relaxed some other structures of this formula and put them higher, and DFT didn't calculate them, so one may still be lower."]}, "run_times": {"this_property": ["Our DFT code, r²SCAN single point with Bader charges (12 atoms, 240 k-points, spin-polarised): 36 s on 4 vCPUs (AMD EPYC)."]}}